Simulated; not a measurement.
{"formula": "CsAcSnS3", "space_group": "P2_1/m", "property": "relaxed structure and formation energy", "method": {"name": "r²SCAN+rVV10", "program": "dft", "known_error": "On compounds with a large volume per atom in our tests, it missed measured formation enthalpies by 0.06 eV per atom and volumes by 1.7% on average."}, "notes": ["A learned potential took the relaxation's first steps, and DFT finished it. No distortion of lower symmetry was looked for, except any that an order of spins or orbitals brings, so the crystal may be unstable against one.", "The values with spin–orbit coupling rest on a further run, with no atom moved. All the others leave it out.", "The hull is built from a list of measured and predicted phases of these elements, in the same method. Most of those were relaxed by a learned potential and then loosely by DFT, which in a few left the potential's cell as it was.", "A label such as S1 counts that element's sites, in the structure's order.", "The formation energy is relative to bcc Cs, fcc Ac, grey Sn and orthorhombic S₈.", "Our list of phases has no other structure of this formula, so none was compared.", "Actinium has no stable isotope, so this crystal is radioactive.", "The gap in r²SCAN+rVV10 is typically 20 to 30% too narrow, by our tests."], "structure": {"cell": {"a": 8.878, "b": 4.257, "c": 11.741, "beta": 106.16}, "sites": [["Cs", "2e", 0.2435, 0.25, 0.2142], ["Ac", "2e", 0.8397, 0.25, 0.352], ["Sn", "2e", 0.3635, 0.25, 0.9349], ["S", "2e", 0.4077, 0.25, 0.7331], ["S", "2e", 0.8264, 0.25, 0.0923], ["S", "2e", 0.9215, 0.25, 0.6127]], "relaxed_in": "r²SCAN+rVV10", "before_relaxation": {"source": "a calculated one from the Alexandria database", "space_group": "P2_1/m", "cell": {"a": 8.98, "b": 4.315, "c": 12.025, "beta": 106.49}, "sites": [["Cs", "2e", 0.249, 0.25, 0.2222], ["Ac", "2e", 0.8431, 0.25, 0.3534], ["Sn", "2e", 0.3593, 0.25, 0.9292], ["S", "2e", 0.4012, 0.25, 0.7292], ["S", "2e", 0.8287, 0.25, 0.0998], ["S", "2e", 0.922, 0.25, 0.6094]]}}, "values": {"formation_energy_eV_per_atom": -1.59, "energy_above_hull_meV_per_atom": 60, "cohesive_energy_eV_per_atom": 4.48, "band_gap_eV": 1.34, "gap_is_direct": false, "least_direct_gap_eV": 1.46, "density_g_per_cm3": 4.48, "volume_Å3_per_atom": 35.52, "magnetic_order": "none", "formation_energy_with_spin_orbit_eV_per_atom": -1.585, "band_gap_with_spin_orbit_eV": 1.32, "least_direct_gap_with_spin_orbit_eV": 1.45, "dimensions_of_bonding": 3, "is_polar": false, "nearest_neighbours_Å": {"Sn–S": 2.51, "Ac–S": 2.94, "Cs–S": 3.53}, "neighbours": {"Cs": "7 S at 3.53 to 4.08 Å and 1 Sn at 3.72 Å", "Ac": "6 S (1 at 2.94, 2 at 2.95 and 3 at 3.02 Å) [AcS₆ octahedron, angles 81 to 107°]", "Sn": "3 S (1 at 2.51 and 2 at 2.68 Å) [SnS₃ trigonal pyramid]", "S1": "1 Sn at 2.51 Å, 2 Ac at 3.02 Å and 2 Cs at 3.67 Å", "S2": "2 Sn at 2.68 Å (105° apart), 1 Ac at 3.02 Å and 3 Cs (1 at 3.58 and 2 at 4.08 Å)", "S3": "3 Ac (1 at 2.94 and 2 at 2.95 Å) and 2 Cs at 3.53 Å"}, "shortest_distances_of_other_pairs_Å": {"Sn–Sn": 3.27, "Ac–Sn": 3.97}, "lowest_mixture_of_other_formulas": [{"formula": "Ac2S3", "space_group": "Pnma", "share_of_atoms": 0.417, "formation_energy_eV_per_atom": -2.557, "structure_is_by_analogy": true}, {"formula": "CsSnS2", "space_group": "Pnma", "share_of_atoms": 0.333, "formation_energy_eV_per_atom": -1.012, "structure_is_from": "Alexandria"}, {"formula": "Cs3SnS3", "space_group": "C2/c", "share_of_atoms": 0.194, "formation_energy_eV_per_atom": -1.268, "structure_is_by_analogy": true}, {"formula": "Sn", "share_of_atoms": 0.056}], "energy_above_that_mixture_meV_per_atom": 60}, "notes_on_the_results": {"notes": ["Through its 6 S, Ac shares edges with 4 Ac and 2 Sn. Through its 3 S, Sn shares edges with 2 Ac, and corners with 2 Sn (Sn–S–Sn 105°). That count leaves out Cs.", "No moments survive from a start with parallel spins.", "The band gap is indirect, from a point near k = (0.01, 0.13, −0.03) to Γ. At their nearest, the two edges' k-points lie 0.20 Å⁻¹ apart. The least direct gap lies at Γ. Here k is in the reciprocal axes of the conventional cell."]}, "run_times": {"relaxation_and_ground_state": ["The learned potential PET-MAD, first guess at the structure, which DFT may not use (12 atoms): 10 s on 4 vCPUs (AMD EPYC).", "r²SCAN+rVV10 single point, 2 runs (12 atoms): 58 s (18 k-points) and 95 s (24 k-points, spin-polarised) on 4 vCPUs (Intel Xeon).", "r²SCAN+rVV10 relaxation, 2 runs (12 atoms): 36 s (100 k-points, 2 steps) and 2.6 min (24 k-points, 13 steps) on 16 vCPUs (Intel Xeon).", "r²SCAN+rVV10 single point with band energies (12 atoms, 24 k-points, bands at 73 k-points): 29 s on 16 vCPUs (Intel Xeon).", "r²SCAN+rVV10 single point with band energies, 2 runs (12 atoms, 24 k-points): 41 s (bands at 20 k-points) and 54 s (bands at 15 k-points) on 4 vCPUs (Intel Xeon).", "r²SCAN+rVV10+SOC single point with band energies (12 atoms, 18 k-points, bands at 14 k-points): 53 s on 16 vCPUs (AMD EPYC).", "Together these used 90 vCPU-minutes."]}}